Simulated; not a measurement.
{"formula": "SrHfGeO5", "space_group": "C2/c", "property": "large polarons", "method": {"name": "r²SCAN, by Fröhlich's model and Feynman's solution of it, from the band masses, the Born charges and the vibrations at Γ", "program": "dft", "known_error": "In our tests on six simple semiconductors and halides, the electrons' coupling lay within 20% of the value that follows from measurements in five (listed by Devreese, arXiv:cond-mat/0004497) and was half of it in CuCl (whose measured phonon we took from memory), and holes, edges of d or f bands and compounds of Pb, Bi or Po weren't tested."}, "notes": ["Spin–orbit coupling is left out. Where an edge is made of the levels of Hf, other than s levels, it can change that carrier's mass severalfold, and the other values change with the mass.", "Masses are in electron masses, at the polar phonons' energy from each band edge, and α is the Fröhlich coupling. The model leaves out short-range forces, which can trap a carrier whatever its α.", "The remaining notes are on the crystal's structure and ground state.", "The gap in r²SCAN is typically 20 to 30% too narrow, by our tests."], "structure": {"cell": {"a": 6.971, "b": 9.315, "c": 7.512, "beta": 113.49}, "sites": [["Sr", "4e", 0, 0.3304, 0.25], ["Hf", "4a", 0, 0, 0], ["Ge", "4e", 0, 0.6827, 0.25], ["O", "4e", 0, 0.074, 0.25], ["O", "8f", 0.1006, 0.2095, 0.6143], ["O", "8f", 0.1856, 0.4344, 0.9128]], "relaxed_in": "r²SCAN", "starting_structure": "a calculated one from the Alexandria database"}, "values": {"electron_frohlich_coupling": 2.41, "electron_polaron_binding_meV": 145, "electron_polaron_mass_m_e": 0.74, "hole_frohlich_coupling": 4.96, "hole_polaron_binding_meV": 320, "hole_polaron_mass_m_e": null, "mean_longitudinal_polar_phonon_meV": 58}, "ground_state": {"method": "r²SCAN", "program": "dft", "energy_above_hull_meV_per_atom": 0, "magnetic_order": "none"}, "notes_on_the_results": {"notes": ["ε∞ is 3.51 and ε₀ is 16.0, and 1/ε∞ − 1/ε₀, as a mean over directions, is 0.221. The longitudinal polar modes that screen most lie between 26 and 101 meV. One mean stands for them only roughly.", "Electrons, at Γ: the conductivity mass is 0.46, and α uses ⟨√m⟩² = 0.45. Summed over the polar modes, α is 2.41, and with a mean phonon of 58 meV the length √(ħ/2mω) is 12.1 Å. The polaron is bound by 145 meV, and its mass is 0.74.", "Holes, at Γ: the conductivity mass is 1.0, and α uses ⟨√m⟩² = 2.1. Summed over the polar modes, α is 4.96, and with a mean phonon of 60 meV the length √(ħ/2mω) is 5.6 Å. The polaron is bound by 320 meV, and its mass is 13. With the band's anisotropy, the coupling adds to the polaron's mass, to first order, as α = 9.22 would in a round band. By direction and band, the masses run from about 0.32 to 14 or more, so one mass stands for them only roughly. The polaron's mass counts as no value, since at so strong a coupling it rises steeply with any error in α, and the carrier may trap itself. The conductivity mass and the polaron's mass are unsure, since they depend on how the band is interpolated and averaged between the calculated directions.", "Each band within 0.12 eV of an edge is calculated out to 0.4 Å⁻¹ from it, and interpolated smoothly between the calculated directions. The conductivity mass is from the carriers' mean squared speed in those bands, by Boltzmann's weights. Their kT is set to two fifths of the phonons' energy, so that a parabolic band's current would be carried at that energy.", "For the coupling and the range of masses, a band is taken as a parabola in each direction, which understates α and the polaron's mass where it flattens further out. Where it doesn't reach the phonons' energy, the parabola is fitted where it comes nearest to that, and is rough. In the coupling, a split-off band counts by its Boltzmann factor at 300 K, or is left out if it's over 0.04 eV away and flat in some direction. A polaron's mass is the conductivity mass times the factor that Feynman's whole solution gives for the ellipsoid that best fits its band."]}, "run_times": {"this_property": ["r²SCAN DFPT Γ-point phonons, permittivity and Born charges with their ground state (16 atoms, 45 k-points, further k-points of its own for the field's response): 37 s on 16 vCPUs (AMD EPYC).", "r²SCAN single point with band energies (16 atoms, 45 k-points, bands at 105 k-points): 12 s on 16 vCPUs (AMD EPYC).", "Together these used 13 vCPU-minutes."]}}